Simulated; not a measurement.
{"formula": "Ta4N5", "space_group": "I4/m", "property": "barrier to an atom's migration", "of": {"atom": "N", "mechanism": "vacancy", "path": "the easiest"}, "method": {"name": "r²SCAN in a supercell, on paths from nudged elastic bands in the learned potential PET-MAD", "program": "The DFT code, with UPET 0.3.1 and ASE 3.30 for the paths"}, "notes": ["The barrier is the least energy, above the lowest form of one isolated vacancy, at which the hops that were found join into an endless path. The energy to make the vacancy, its binding to other defects, and zero-point motion are left out.", "The supercell has 72 atoms and repeats every 9.7 Å, with the crystal's lattice held. The vacancy is neutral, since the crystal is a metal.", "The potential's own figures and the size corrections come from structures that the learned potential PET-MAD relaxed and DFT didn't. The potential was trained on r²SCAN.", "Each energy has its own size correction, for the strain between the defect and its periodic copies, which the potential finds in a cell of 288 atoms.", "An element's sites are numbered in the order in which the structure lists them.", "The search follows a limited number of forms and hops, and can miss a lower path.", "Fixed settings of the search for hops, unless a run says otherwise: BFGS relaxes the defect's forms to 0.015 eV/Å or for 150 steps, whichever comes first. Each hop is first relaxed halfway along, in up to 5 of the roomiest ways past the atoms in between. Only hops that may bear on a barrier, and a few more, get a band, by one of those ways. Another way gets one only if its middle lies below that band's top, so a lower way can be missed. A band starts with 5 to 9 images between its ends, and has springs of 1 eV/Å² and the improved tangent. FIRE moves it to 0.3 eV/Å or for 25 steps, and then, with its top image climbing and looser limits for the others, to 0.04 eV/Å or for 80 steps. A band that passes a resting place is split there. A top image that hasn't settled is then moved on its own, by BFGS. A hop is given up if its ends relax to other places, if over 0.12 eV/Å is left on its top image, or if an atom jumps over 2.2 Å between images. In a larger cell BFGS relaxes each form and saddle to 0.01 eV/Å or for 110 steps, with a saddle kept from moving along its band. Any band still running 120 minutes into the search is stopped, and so is any relaxation at 180 minutes.", "Fixed settings of DFT's correction of a hop: it takes up to 10 quasi-Newton steps, which start from the potential's force constants and move no atom over 0.2 Å. They end once the next is predicted to change the energy by under 0.02 eV, or 0.06 after the last that is allowed, and that change is added. A saddle whose first forces reach 0.15 eV/Å (rms) is also tested by a step off it, if any step is left.", "The values leave out spin–orbit coupling."], "caution": "Some of these results are doubtful; see the notes after them.", "structure": {"cell": {"a": 6.862, "c": 4.267}, "sites": [["Ta", "8h", 0.1055, 0.2832, 0], ["N", "2a", 0, 0, 0], ["N", "8h", 0.1915, 0.5916, 0]], "relaxed_in": "r²SCAN", "starting_structure": "a calculated one from the Materials Project"}, "values": {"barrier_eV": 3.54, "path_crosses_the_crystal": "in all three directions", "hops_calculated_in_DFT": [{"between": "N2 and N2", "length_Å": 3.12, "direction": "along ⟨210⟩", "saddle_above_the_lowest_form_eV": 3.01}, {"between": "N2 and N2", "length_Å": 2.97, "saddle_above_the_lowest_form_eV": 3.54}, {"between": "N2 and N2", "length_Å": 2.91, "direction": "along ⟨210⟩", "saddle_above_the_lowest_form_eV": 3.73}, {"between": "N2 and N2", "length_Å": 3.15, "saddle_above_the_lowest_form_eV": 4.3}], "neighbours_of_the_moving_atom": {"at_the_limiting_saddle": "3 Ta at 1.91 to 2.08 Å, 1 more Ta at 2.38 Å and 2 N at 2.42 to 2.48 Å", "nearest_other_atom_there": "N at 3.00 Å", "nearest_Ta_there_had_they_not_moved": "1.62 to 2.28 Å", "nearest_Ta_when_it_is_on_its_lattice_site": "5 at 2.14 to 2.21 Å"}, "size_correction_in_the_barrier_eV": -0.05, "by_the_learned_potential_alone": {"barrier_eV": 3.13, "energies_along_the_limiting_hop_without_size_correction_eV": [0.0, 0.92, 2.26, 2.82, 3.19, 1.55, 0.0], "limiting_hop_bows_by_Å": 0.2}}, "ground_state": {"method": "r²SCAN", "program": "dft", "energy_above_hull_meV_per_atom": 52, "magnetic_order": "none"}, "notes_on_the_results": {"notes": ["As the potential relaxes it, without DFT, the vacancy is lowest at N2. It is 1.23 eV higher at N1.", "On the potential's vacancy and saddle, r²SCAN found forces of 0.32 eV/Å (rms). Relaxing them in r²SCAN moved atoms by up to 0.20 Å. That took 2 steps for the vacancy and 4 steps for the saddle.", "Of 11 candidate hops, the potential has a finished band for 6. With no correction for the cell's size, it has the limiting hop's top at 3.19 eV. The lowest hops that this calculation left to the potential are one from N2 to N1, of 3.07 Å, with its top at 3.60 eV; one from N2 to N1, of 3.10 Å along ⟨210⟩, at 4.16 eV. Those with no finished band include one from N2 to N2, of 4.42 Å in the ab plane, whose roughly relaxed middle lies at 4.69 eV.", "The potential's own barrier is rough, as any over 3 eV is, since a potential learns few cells that are so squeezed.", "In the supercell the potential has 3.19 eV for the saddle that limits its own easiest path, and on the same structures, with no atom moved, a second potential, PET-OMat, has 3.29 eV."]}, "run_times": {"this_property": ["The learned potential PET-MAD, relaxations and nudged elastic bands for a vacancy's hops, then single points of the smaller cell in PET-OMat (71 atoms, at least 6 paths, minima and saddles relaxed again with 287 atoms): 6.8 min on 16 vCPUs (AMD EPYC).", "The learned potential PET-MAD, finite-difference Hessian to precondition DFT's steps, 5 runs (71 atoms): 53 to 72 s each on 4 vCPUs (AMD EPYC), summing to 5.5 min.", "r²SCAN single point, 26 runs (71 atoms, 75 k-points): 65 s to 2.9 min each on 16 vCPUs (AMD EPYC), summing to 52 min.", "Together these used 16 vCPU-hours."]}}